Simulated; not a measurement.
{"formula": "Ba2NdSbO6", "space_group": "R-3", "property": "point defect", "of": {"defect": "Ba on Nd's site"}, "method": {"name": "r²SCAN supercell at one k-point, searched from several starting structures in PBEsol, corrected for its size, and set against HSE06's band edges", "program": "VASP 6.6.1, with our DFT code for the band edges and the permittivity, and pydefect 0.10.1 for the correction"}, "notes": ["Charges from +3 to −1 were calculated, in a supercell of 60 atoms whose images lie 10.5 Å apart. There, at one mean-value k-point, away from Γ, VASP relaxed 15 defect structures with PBEsol, and then, with r²SCAN, the best at each charge that the defect held. A relaxation stops, often at its first step in the second functional, once it is predicted to gain under 4 meV more in the first or 8 meV in the second, and that gain is counted. One that runs out of steps may have up to 50 meV left. The size correction (after Kumagai and Oba) uses a static permittivity of 21 to 26 by axis.", "This Ba has no valence electron left to give once the defect's charge is −1, so at +1 the further holes are on the host's atoms. Only the nearest neighbours are listed, so longer bonds may be left out.", "The remaining notes are on the crystal's structure and ground state.", "Nd is calculated as trivalent, with its 4f electrons held in the core, so their moment and levels are left out. Its PAW file is pslibrary's, regenerated with an added f projector that was set by agreement with VASP.", "The gap in r²SCAN is usually too narrow, but the 4f levels that are left out, above all Pr's and Tb's, can really lie inside a wide gap, and make the real one narrower still.", "The ground state's values with spin–orbit coupling are our DFT code's without it, plus the changes that VASP finds in r²SCAN, since our DFT code can't add it with our PAW files that hold 4f electrons in the core."], "caution": "Some of these results are doubtful; see the notes after them.", "structure": {"cell": {"a": 6.087, "c": 14.798}, "sites": [["Ba", "6c", 0, 0, 0.251], ["Nd", "3a", 0, 0, 0], ["Sb", "3b", 0, 0, 0.5], ["O", "18f", 0.0273, 0.4727, 0.2443]], "relaxed_in": "r²SCAN", "starting_structure": "a calculated one from the Materials Project"}, "values": {"stable_charges": null, "transition_levels": null}, "ground_state": {"method": "r²SCAN", "program": "our DFT code", "energy_above_hull_meV_per_atom": 0, "magnetic_order_without_4f_moments": "none"}, "notes_on_the_results": {"notes": ["The band edges are HSE06's, by our DFT code, 5.7 eV apart. Aligned by the mean electrostatic potential, HSE06's valence-band top lies 0.78 eV below r²SCAN's, and its conduction-band bottom 0.20 eV above r²SCAN's, whose gap is 4.75 eV with the supercell's settings. These values leave out spin–orbit coupling, which hardly changes the ground state's gap. The 4f electrons of Nd are held in the core, so any band edge, level or trapping that they would bring is left out. Unless it is said below, a deep level stays put while those edges move, so its depth changes by that edge's shift.", "The defect's levels aren't settled, since at a charge of 0 the whole cell rearranged. Started from the same rearrangement, the perfect supercell gains nothing that matters in PBEsol, so the rearrangement is the defect's own, and reaches too far for this cell.", "The study goes on without counting those runs of the defect, so none of the numbers below is settled. As the Fermi level rises through the gap, the defect's charge goes from +1 to 0, then −1. (+1/0) isn't settled: it comes out 0.66 eV above the valence-band top and 5.07 eV below the conduction-band bottom, but would move towards the trapped hole's level by as much as that one is too deep. The crossing (+1/−1) doesn't depend on that, and lies 0.86 eV above the valence-band top. (0/−1) lies 1.06 eV above the valence-band top and 4.67 eV below the conduction-band bottom: its hole traps itself on a pair of O that were 2.76 Å apart. That comes from the closed shell's own orbital, counted from the band edge, which avoids the self-interaction that spreads such a carrier. This level moves with that edge, so HSE06's shift is no part of its depth. A missing state could only deepen the acceptor level.", "At a charge of −1, it has 6 O at 2.47 Å, where Nd had 6 O at 2.33 Å. At a charge of +1, it has 6 O at 2.45 to 2.66 Å, where Nd had 6 O at 2.33 Å, and lies 0.4 Å off the site, and one O atom has moved 1.4 Å off its site, and two O have formed a bond of 1.53 Å. At a charge of 0 the defect has the trapped hole. It is shared by two O, which close from 2.76 to 2.33 Å and hold 49% and 38% of its orbital.", "Formation energy, not settled: 0.08 eV with the Fermi level in mid-gap (1.23 eV at the valence-band top and −2.79 eV at the conduction-band bottom), under the conditions of growth that favour the defect most, with chemical potentials, counted from the elements at 0 K, of −4.42 eV for Ba and −8.14 eV for Nd, in equilibrium with O₂ gas at 1000 K and 1 bar, solid BaO from the Materials Project and solid Ba₅Sb₂O₁₀ (structure by analogy). Under the conditions that favour it least, it costs 2.33 eV more. Where the energy is below zero, the defect would form until it had moved the Fermi level.", "At a charge of 0 the defect can capture an electron from the conduction-band bottom, which frees 4.67 eV. Its luminescence isn't settled, since its levels aren't, so these numbers are only for information. The atoms then move, by 4.9 amu^½ Å in mass-weighted distance, and give 1.35 eV to phonons, so the emission peaks at 3.32 eV. Of that relaxation, 0.35 eV is the correction for the cell's size, mostly for the ions' polarisation beyond it. The motion and its forces are only those within the cell. By the forces that set off that motion, the phonons' mean energy is 52 meV, and so the Huang–Rhys factor is 26. That makes the band 0.63 eV wide at half its height in the cold, and 0.71 eV at 300 K. The two states' parabolas cross 2.0 eV up, which is the classical barrier to capture without light. Any error in HSE06's gap passes into these energies.", "At a charge of 0 and −1 at least one starting structure didn't settle, or rearranged the whole cell, and is left out.", "These further numbers aren't settled. A state at a charge of 0 isn't counted, since the whole cell rearranged. If it is counted, then by r²SCAN's own states, at +1, 0 and −1, without the trapped one, the uncounted state at a charge of 0 misses being stable by 0.01 eV."], "on_the_method": {"known_error": "This sort of defect wasn't checked systematically, but donors' levels deeper than 0.1 eV were 0.4 eV from measured ones on average, and anion vacancies' 0.6 eV; formation energies were 0.5 eV off for Schottky and Frenkel pairs, nearly all in halides, and a like calculation of neutral oxygen vacancies was 0.8 eV off."}}, "run_times": {"this_property": ["Our DFT code, r²SCAN single point (10 atoms, 4×4×4 k-mesh): 4 s on 4 vCPUs (AMD EPYC).", "Our DFT code, HSE06 single point with band energies (10 atoms, 3×3×3 k-mesh, bands at 1 k-point): 17 s on 16 vCPUs (Intel Xeon).", "Our DFT code, r²SCAN single point with band energies (10 atoms, 5×5×5 k-mesh, bands at 4 k-points): 8 s on 4 vCPUs (Intel Xeon).", "Our DFT code, r²SCAN DFPT Γ-point phonons, permittivity and Born charges with their ground state (10 atoms, 4×4×4 k-mesh, 4×4×4 k-mesh for the field's response in a reduced basis, 8×8×8 k-mesh for the sum of the electric susceptibility): 2.8 min on 16 vCPUs (AMD EPYC).", "pydefect, finite-size charge corrections, 17 runs: 2 to 3 s each on 4 vCPUs (AMD EPYC), summing to 38 s.", "Its runs, timed or not, include those on the perfect crystal, and any on an element, but not those behind its hull of competing phases."]}}